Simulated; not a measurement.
{"material": "GaN/In₀.₀₆₂₅Al₀.₀₆₂₅Ga₀.₈₇₅N on GaN(10−10)", "family": "junctions of wurtzite nitrides and oxides", "design": {"substrate": "GaN", "face": "10-10", "first": "GaN", "second": "In0.0625Al0.0625Ga0.875N"}, "junction": "GaN/In₀.₀₆₂₅Al₀.₀₆₂₅Ga₀.₈₇₅N on GaN(10−10)", "substrate": "GaN", "face": "10-10", "method": "VASP 6.6.1. Each layer is strained to the substrate's lattice and relaxed in r²SCAN+rVV10. Its band edges are HSE06's, plus the shift that spin–orbit coupling gives the valence edge in r²SCAN. In the second layer, the runs without and with the coupling were repeated with a tighter solver, and the shift is from those. A superlattice of the two, relaxed in r²SCAN, lines them up. An alloy's conduction edge is the centre of its lowest unfolded valley.", "check_against_measurements": {"summary": "Against ten measured wurtzite junctions, all with GaN or ZnO as one side, changes in the barrier for holes were worse than predicting none. That comes from ScAlN on GaN, which missed a second-hand value (Jin et al., 2020, as quoted by Lonergan et al., 2026) by 0.79 eV. Our DFT code gives the same barrier within 0.01, and the cause is unchecked. Scandium was left out of these rules after that was seen. The other nine missed by 0.07 on average, where their measured barriers average only 0.11 and none is over 0.25, so they miss the bar too. Of four barriers for electrons, two came out at about half the measured value, and one at over twice it. Larger barriers are unchecked, and the gaps weren't scored.", "properties": {"barrier for electrons": {"bar": "missed, with only four measured junctions against the six needed, which were 0.18 eV off on barriers that average 0.33", "least_change_taken_as_resolved": "0.35 eV"}, "barrier for holes": {"bar": "missed, with an error in a change of 0.25 eV, or 0.09 without one junction with scandium, where predicting no change has 0.17 and the bar is half of that", "least_change_taken_as_resolved": "0.35 eV"}}, "failed": {"barrier for holes, counting one junction with scandium, which was then left out of the family": "an error in a change of 0.25 eV, against a bar of 0.09 and 0.17 for predicting no change"}}, "limits": "The atoms are at rest and the interfaces abrupt. Each layer is taken as coherent and uniform, whether or not it could be grown so. This method's gaps are mostly too small, by up to about 0.3 eV in cubic III–V compounds, 0.5 in cubic II–VI ones and 0.9 in ZnO, so it can close a narrow gap that is really open. An alloy's small cell can split its top valence bands without any strain, which lifts its valence edge. The small cell also mixes the valleys, so the conduction edge can lie 0.3 eV or more above the cell's lowest level, and is then uncertain by about 0.1. The check against measurements was made without the tighter solver, so it doesn't test that step.", "definition": "A barrier is the step in energy that a carrier meets in passing from the first layer into the second, as the mean of the superlattice's two interfaces. For electrons it is the second layer's conduction edge less the first's, and for holes the first layer's valence edge less the second's.", "barriers_eV": {"HSE06": {"electrons": -0.087, "holes": -0.052}, "HSE06 with spin–orbit coupling": {"electrons": -0.087, "holes": -0.049}}, "alignment_as_calculated": "of type I, with both carriers in the second layer, though its smaller barrier is near enough to zero for the method's error to change the type", "first_layer": {"material": "GaN", "cell": "four atoms", "unstrained_a_by_Vegards_law_A": 3.182, "mean_strain_in_plane_percent": 0.0, "strain_along_growth_axis_percent": -0.0, "mean_tensile_stress_in_plane_GPa": 0.0, "mean_bond_lengths_A": {"Ga–N": 1.947}, "band_gap_eV": {"HSE06": 3.224, "HSE06 with spin–orbit coupling": 3.222}, "HSE06_valleys_above_conduction_edge_eV": {"Γ": [-0.0], "U": [2.18, 2.18, 2.18], "K": [3.11], "M": [3.15, 3.15, 3.15]}, "r2SCAN_splitting_of_top_two_valence_bands_eV": 0.004, "structure_before_relaxing": {"cell_A": [[5.181, 0.0, 0.0], [0.0, 3.182, 0.0], [0.0, -1.591, 2.756]], "symbols": ["Ga", "N", "Ga", "N"], "positions_A": [[1.295, 0.0, 1.837], [3.238, 0.0, 1.837], [3.886, 1.591, 0.919], [0.648, 1.591, 0.919]]}, "structure_after_relaxing": {"cell_A": [[5.181, 0.0, 0.0], [0.0, 3.182, 0.0], [0.0, -1.591, 2.756]], "symbols": ["Ga", "N", "Ga", "N"], "positions_A": [[1.291, 0.0, 1.837], [3.243, 0.0, 1.837], [3.881, 1.591, 0.919], [0.652, 1.591, 0.919]]}}, "second_layer": {"material": "In0.0625Al0.0625Ga0.875N", "cell": "one special quasirandom structure of 32 atoms", "unstrained_a_by_Vegards_law_A": 3.199, "mean_strain_in_plane_percent": -0.46, "strain_along_growth_axis_percent": 0.35, "mean_tensile_stress_in_plane_GPa": -2.0, "mean_bond_lengths_A": {"Al–N": 1.897, "Ga–N": 1.947, "In–N": 2.091}, "band_gap_eV": {"HSE06": 3.085, "HSE06 with spin–orbit coupling": 3.086}, "HSE06_valleys_above_conduction_edge_eV": {"Γ": [0.0], "U": [2.19, 2.22, 2.19], "M": [3.07, 3.24, 3.07], "K": [3.13]}, "r2SCAN_splitting_of_top_two_valence_bands_by_strain_and_the_cells_low_symmetry_eV": 0.054, "structure_before_relaxing": {"cell_A": [[10.362, 0.0, 0.0], [0.0, 6.364, 0.0], [0.0, -3.182, 5.556]], "symbols": ["In", "N", "Ga", "N", "Ga", "N", "Al", "N", "Ga", "N", "Ga", "N", "Ga", "N", "Ga", "N", "Ga", "N", "Ga", "N", "Ga", "N", "Ga", "N", "Ga", "N", "Ga", "N", "Ga", "N", "Ga", "N"], "positions_A": [[1.295, 0.0, 1.852], [3.238, 0.0, 1.852], [3.886, 1.591, 0.926], [0.648, 1.591, 0.926], [1.295, -1.591, 4.63], [3.238, -1.591, 4.63], [3.886, 0.0, 3.704], [0.648, 0.0, 3.704], [1.295, 3.182, 1.852], [3.238, 3.182, 1.852], [3.886, 4.773, 0.926], [0.648, 4.773, 0.926], [1.295, 1.591, 4.63], [3.238, 1.591, 4.63], [3.886, 3.182, 3.704], [0.648, 3.182, 3.704], [6.476, 0.0, 1.852], [8.419, 0.0, 1.852], [9.067, 1.591, 0.926], [5.829, 1.591, 0.926], [6.476, -1.591, 4.63], [8.419, -1.591, 4.63], [9.067, 0.0, 3.704], [5.829, 0.0, 3.704], [6.476, 3.182, 1.852], [8.419, 3.182, 1.852], [9.067, 4.773, 0.926], [5.829, 4.773, 0.926], [6.476, 1.591, 4.63], [8.419, 1.591, 4.63], [9.067, 3.182, 3.704], [5.829, 3.182, 3.704]]}, "structure_after_relaxing": {"cell_A": [[10.362, 0.0, 0.0], [0.0, 6.364, 0.0], [0.0, -3.182, 5.56]], "symbols": ["In", "N", "Ga", "N", "Ga", "N", "Al", "N", "Ga", "N", "Ga", "N", "Ga", "N", "Ga", "N", "Ga", "N", "Ga", "N", "Ga", "N", "Ga", "N", "Ga", "N", "Ga", "N", "Ga", "N", "Ga", "N"], "positions_A": [[1.314, -0.0, 1.86], [3.43, 0.0, 1.9], [3.919, 1.604, 0.915], [0.596, 1.682, 0.863], [1.291, -1.58, 4.638], [3.263, -1.552, 4.617], [3.918, 0.0, 3.72], [0.59, -0.0, 3.814], [1.28, 3.182, 1.842], [3.24, 3.182, 1.851], [3.919, 4.76, 0.915], [0.596, 4.682, 0.863], [1.291, 1.58, 4.638], [3.263, 1.552, 4.617], [3.869, 3.182, 3.704], [0.667, 3.182, 3.702], [6.46, 0.0, 1.866], [8.424, 0.0, 1.861], [9.025, 1.603, 0.915], [5.86, 1.598, 0.92], [6.463, -1.593, 4.63], [8.403, -1.601, 4.63], [9.025, -0.0, 3.724], [5.806, -0.0, 3.717], [6.473, 3.182, 1.865], [8.413, 3.182, 1.87], [9.025, 4.761, 0.915], [5.86, 4.766, 0.92], [6.463, 1.593, 4.63], [8.403, 1.601, 4.63], [9.064, 3.182, 3.706], [5.819, 3.182, 3.703]]}}, "superlattice_before_relaxing": {"cell_A": [[10.362, 0.0, 0.0], [0.0, 6.364, 0.0], [0.0, 0.0, 22.143]], "symbols": ["Ga", "N", "Ga", "N", "Ga", "N", "Ga", "N", "Ga", "N", "Ga", "N", "Ga", "N", "Ga", "N", "Ga", "N", "Ga", "N", "Ga", "N", "Ga", "N", "Ga", "N", "Ga", "N", "Ga", "N", "Ga", "N", "Ga", "N", "Ga", "N", "Ga", "N", "Ga", "N", "Ga", "N", "Ga", "N", "Ga", "N", "Ga", "N", "Ga", "N", "Ga", "N", "Ga", "N", "Ga", "N", "Ga", "N", "Ga", "N", "Ga", "N", "Ga", "N", "In", "N", "Ga", "N", "Ga", "N", "Al", "N", "Ga", "N", "Ga", "N", "Ga", "N", "Ga", "N", "Ga", "N", "Ga", "N", "Ga", "N", "Ga", "N", "Ga", "N", "Ga", "N", "Ga", "N", "Ga", "N", "In", "N", "Ga", "N", "Ga", "N", "Al", "N", "Ga", "N", "Ga", "N", "Ga", "N", "Ga", "N", "Ga", "N", "Ga", "N", "Ga", "N", "Ga", "N", "Ga", "N", "Ga", "N", "Ga", "N", "Ga", "N"], "positions_A": [[1.291, 0.0, 1.837], [3.243, -0.0, 1.837], [3.881, 1.591, 0.919], [0.652, 1.591, 0.919], [1.291, 4.773, 4.593], [3.243, 4.773, 4.593], [3.881, 6.364, 3.674], [0.652, 0.0, 3.674], [1.291, 3.182, 7.348], [3.243, 3.182, 7.348], [3.881, 4.773, 6.43], [0.652, 4.773, 6.43], [1.291, 1.591, 10.104], [3.243, 1.591, 10.104], [3.881, 3.182, 9.185], [0.652, 3.182, 9.186], [1.291, 3.182, 1.837], [3.243, 3.182, 1.837], [3.881, 4.773, 0.919], [0.652, 4.773, 0.919], [1.291, 1.591, 4.593], [3.243, 1.591, 4.593], [3.881, 3.182, 3.674], [0.652, 3.182, 3.674], [1.291, 0.0, 7.348], [3.243, -0.0, 7.348], [3.881, 1.591, 6.43], [0.652, 1.591, 6.43], [1.291, 4.773, 10.104], [3.243, 4.773, 10.104], [3.881, 6.364, 9.185], [0.652, -0.0, 9.186], [6.472, 0.0, 1.837], [8.424, -0.0, 1.837], [9.062, 1.591, 0.919], [5.833, 1.591, 0.919], [6.472, 4.773, 4.593], [8.424, 4.773, 4.593], [9.062, 6.364, 3.674], [5.833, 0.0, 3.674], [6.472, 3.182, 7.348], [8.424, 3.182, 7.348], [9.062, 4.773, 6.43], [5.833, 4.773, 6.43], [6.472, 1.591, 10.104], [8.424, 1.591, 10.104], [9.062, 3.182, 9.185], [5.833, 3.182, 9.186], [6.472, 3.182, 1.837], [8.424, 3.182, 1.837], [9.062, 4.773, 0.919], [5.833, 4.773, 0.919], [6.472, 1.591, 4.593], [8.424, 1.591, 4.593], [9.062, 3.182, 3.674], [5.833, 3.182, 3.674], [6.472, 0.0, 7.348], [8.424, -0.0, 7.348], [9.062, 1.591, 6.43], [5.833, 1.591, 6.43], [6.472, 4.773, 10.104], [8.424, 4.773, 10.104], [9.062, 6.364, 9.185], [5.833, -0.0, 9.186], [1.314, 6.364, 12.883], [3.43, 0.0, 12.922], [3.919, 1.604, 11.937], [0.596, 1.682, 11.886], [1.291, 4.784, 15.66], [3.263, 4.812, 15.64], [3.918, 0.0, 14.743], [0.59, 0.0, 14.836], [1.28, 3.182, 12.864], [3.24, 3.182, 12.873], [3.919, 4.76, 11.937], [0.596, 4.682, 11.886], [1.291, 1.58, 15.66], [3.263, 1.552, 15.64], [3.869, 3.182, 14.726], [0.667, 3.182, 14.725], [6.46, 0.0, 12.889], [8.424, 0.0, 12.884], [9.025, 1.603, 11.938], [5.86, 1.598, 11.943], [6.463, 4.771, 15.652], [8.403, 4.763, 15.653], [9.025, 6.364, 14.746], [5.806, 0.0, 14.739], [6.473, 3.182, 12.887], [8.413, 3.182, 12.892], [9.025, 4.761, 11.938], [5.86, 4.766, 11.943], [6.463, 1.593, 15.652], [8.403, 1.601, 15.653], [9.064, 3.182, 14.729], [5.819, 3.182, 14.725], [1.314, 3.182, 18.443], [3.43, 3.182, 18.482], [3.919, 4.786, 17.497], [0.596, 4.864, 17.446], [1.291, 1.602, 21.22], [3.263, 1.63, 21.2], [3.918, 3.182, 20.303], [0.59, 3.182, 20.396], [1.28, 0.0, 18.424], [3.24, 0.0, 18.433], [3.919, 1.578, 17.497], [0.596, 1.5, 17.446], [1.291, 4.762, 21.22], [3.263, 4.734, 21.2], [3.869, 0.0, 20.286], [0.667, 0.0, 20.285], [6.46, 3.182, 18.449], [8.424, 3.182, 18.444], [9.025, 4.785, 17.498], [5.86, 4.78, 17.503], [6.463, 1.589, 21.212], [8.403, 1.581, 21.213], [9.025, 3.182, 20.306], [5.806, 3.182, 20.299], [6.473, 0.0, 18.447], [8.413, 0.0, 18.452], [9.025, 1.579, 17.498], [5.86, 1.584, 17.503], [6.463, 4.775, 21.212], [8.403, 4.783, 21.213], [9.064, 6.364, 20.289], [5.819, 0.0, 20.285]]}, "superlattice_after_relaxing": {"cell_A": [[10.362, 0.0, 0.0], [0.0, 6.364, 0.0], [0.0, 0.0, 22.143]], "symbols": ["Ga", "N", "Ga", "N", "Ga", "N", "Ga", "N", "Ga", "N", "Ga", "N", "Ga", "N", "Ga", "N", "Ga", "N", "Ga", "N", "Ga", "N", "Ga", "N", "Ga", "N", "Ga", "N", "Ga", "N", "Ga", "N", "Ga", "N", "Ga", "N", "Ga", "N", "Ga", "N", "Ga", "N", "Ga", "N", "Ga", "N", "Ga", "N", "Ga", "N", "Ga", "N", "Ga", "N", "Ga", "N", "Ga", "N", "Ga", "N", "Ga", "N", "Ga", "N", "In", "N", "Ga", "N", "Ga", "N", "Al", "N", "Ga", "N", "Ga", "N", "Ga", "N", "Ga", "N", "Ga", "N", "Ga", "N", "Ga", "N", "Ga", "N", "Ga", "N", "Ga", "N", "Ga", "N", "Ga", "N", "In", "N", "Ga", "N", "Ga", "N", "Al", "N", "Ga", "N", "Ga", "N", "Ga", "N", "Ga", "N", "Ga", "N", "Ga", "N", "Ga", "N", "Ga", "N", "Ga", "N", "Ga", "N", "Ga", "N", "Ga", "N"], "positions_A": [[1.292, -0.0, 1.854], [3.244, 0.0, 1.815], [3.88, 1.595, 0.894], [0.652, 1.578, 0.938], [1.29, 4.774, 4.587], [3.243, 4.774, 4.585], [3.882, 6.364, 3.66], [0.649, -0.0, 3.68], [1.292, 3.182, 7.318], [3.245, 3.182, 7.348], [3.882, 4.775, 6.426], [0.65, 4.777, 6.417], [1.286, 1.612, 10.071], [3.244, 1.59, 10.128], [3.879, 3.182, 9.193], [0.649, 3.182, 9.133], [1.287, 3.182, 1.836], [3.24, 3.182, 1.824], [3.88, 4.769, 0.894], [0.652, 4.786, 0.938], [1.29, 1.59, 4.587], [3.243, 1.59, 4.585], [3.881, 3.182, 3.664], [0.651, 3.182, 3.672], [1.288, -0.0, 7.34], [3.241, 0.0, 7.352], [3.882, 1.589, 6.426], [0.65, 1.587, 6.417], [1.286, 4.752, 10.071], [3.244, 4.774, 10.128], [3.877, 6.364, 9.195], [0.654, -0.0, 9.179], [6.47, 0.0, 1.829], [8.421, 0.0, 1.833], [9.061, 1.587, 0.911], [5.831, 1.59, 0.909], [6.471, 4.773, 4.587], [8.422, 4.773, 4.587], [9.06, 6.364, 3.67], [5.833, -0.0, 3.667], [6.469, 3.182, 7.345], [8.42, 3.182, 7.341], [9.06, 4.773, 6.424], [5.833, 4.774, 6.426], [6.47, 1.593, 10.104], [8.416, 1.593, 10.099], [9.062, 3.182, 9.176], [5.829, 3.182, 9.184], [6.471, 3.182, 1.827], [8.425, 3.182, 1.827], [9.061, 4.777, 0.911], [5.831, 4.774, 0.909], [6.471, 1.591, 4.587], [8.422, 1.591, 4.587], [9.06, 3.182, 3.668], [5.833, 3.182, 3.666], [6.471, 0.0, 7.349], [8.423, 0.0, 7.347], [9.06, 1.591, 6.424], [5.833, 1.59, 6.426], [6.47, 4.772, 10.104], [8.416, 4.771, 10.099], [9.062, 6.364, 9.186], [5.828, 0.0, 9.189], [1.307, 6.364, 12.862], [3.423, 0.0, 12.944], [3.92, 1.6, 11.964], [0.596, 1.694, 11.864], [1.294, 4.782, 15.666], [3.264, 4.812, 15.648], [3.916, -0.0, 14.756], [0.598, -0.0, 14.83], [1.283, 3.182, 12.862], [3.243, 3.182, 12.887], [3.92, 4.764, 11.964], [0.596, 4.67, 11.864], [1.294, 1.582, 15.666], [3.264, 1.552, 15.648], [3.869, 3.182, 14.738], [0.668, 3.182, 14.726], [6.463, 0.0, 12.897], [8.429, 0.0, 12.889], [9.027, 1.606, 11.943], [5.863, 1.598, 11.952], [6.464, 4.771, 15.657], [8.405, 4.764, 15.659], [9.031, 6.364, 14.752], [5.806, 0.0, 14.746], [6.474, 3.182, 12.897], [8.413, 3.182, 12.902], [9.027, 4.758, 11.943], [5.863, 4.766, 11.952], [6.464, 1.593, 15.657], [8.405, 1.6, 15.659], [9.065, 3.182, 14.735], [5.819, 3.182, 14.733], [1.305, 3.182, 18.486], [3.423, 3.182, 18.482], [3.917, 4.784, 17.502], [0.601, 4.857, 17.458], [1.297, 1.579, 21.254], [3.261, 1.631, 21.178], [3.919, 3.182, 20.295], [0.591, 3.182, 20.462], [1.283, -0.0, 18.43], [3.242, 0.0, 18.431], [3.917, 1.58, 17.502], [0.601, 1.507, 17.458], [1.297, 4.785, 21.254], [3.261, 4.733, 21.178], [3.872, -0.0, 20.279], [0.664, -0.0, 20.291], [6.463, 3.182, 18.451], [8.43, 3.182, 18.451], [9.029, 4.784, 17.502], [5.86, 4.778, 17.506], [6.462, 1.587, 21.211], [8.408, 1.579, 21.217], [9.025, 3.182, 20.317], [5.808, 3.182, 20.298], [6.474, -0.0, 18.445], [8.414, 0.0, 18.452], [9.029, 1.58, 17.502], [5.86, 1.586, 17.506], [6.462, 4.777, 21.211], [8.408, 4.785, 21.217], [9.063, 6.364, 20.287], [5.823, -0.0, 20.281]]}, "run_times": ["r²SCAN+rVV10 relaxation of a strained layer in VASP, 2 runs (4 to 32 atoms): 87 to 2,354 s each on 16 vCPUs (AMD EPYC, Intel Xeon).", "r²SCAN and HSE06 levels of a strained layer in VASP, 2 runs (4 to 32 atoms): 257 to 3,955 s each on 16 vCPUs (AMD EPYC).", "r²SCAN levels of a strained layer, without and with spin–orbit coupling, in VASP, 2 runs (4 to 32 atoms): 47 to 1,018 s each on 16 vCPUs (AMD EPYC, Intel Xeon).", "r²SCAN relaxation of the superlattice in VASP (128 atoms): 1,253 s on 60 vCPUs (Intel Xeon).", "r²SCAN levels of a strained layer, without spin–orbit coupling, with a tighter solver, in VASP (32 atoms): 84 s on 16 vCPUs (AMD EPYC).", "r²SCAN levels of a strained layer, with spin–orbit coupling, with a tighter solver, in VASP (32 atoms): 1,145 s on 16 vCPUs (AMD EPYC)."]}